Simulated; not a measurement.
{"formula": "CaZrO3", "space_group": "R3c", "property": "piezoelectric response", "method": {"name": "r²SCAN, from the Berry phases and stresses of strained cells, the Born charges and the vibrations at Γ, at 0 K", "program": "dft", "known_error": "In our tests of r²SCAN on three crystals like wurtzite, d₃₃ was 2 to 20% from the measured one, and a soft crystal's coefficients, or those whose electrons' and atoms' parts largely cancel, can be much further off."}, "notes": ["The coefficients are the independent ones of one domain, in Voigt's notation, with x along a and y in the plane of a and b. e is for a held strain, and d for a free crystal.", "The remaining notes are on the crystal's structure and ground state.", "The gap in r²SCAN is typically 20 to 30% too narrow, by our tests."], "values": {"largest_longitudinal_e_C_per_m2": 1.86, "largest_longitudinal_d_pC_per_N": 11.9, "largest_shear_d_pC_per_N": 16.7, "size_of_hydrostatic_d_pC_per_N": 6.3, "largest_longitudinal_g_mV_m_per_N": 53.9, "largest_thickness_coupling_k2_percent": 7.9, "largest_shear_thickness_coupling_k2_percent": 9.5, "largest_clamped_film_e31f_C_per_m2": 1.05, "largest_harvesting_figure_GPa": 5.2, "e_C_per_m2": {"e15": 1.2, "e22": 0.42, "e31": -0.01, "e33": 1.86}, "d_pC_per_N": {"d15": 15.6, "d22": 2.9, "d31": -2.8, "d33": 11.9}, "elastic_constants_GPa": {"C11": 292, "C12": 127, "C13": 98.9, "C33": 202, "C44": 78.3, "C14": 3.9}}, "structure": {"cell": {"a": 5.653, "c": 14.361}, "sites": [["Ca", "6a", 0, 0, 0], ["Zr", "6a", 0, 0, 0.2253], ["O", "18b", 0.075, 0.3481, 0.2942]], "relaxed_in": "r²SCAN", "starting_structure": "a calculated one from the Open Quantum Materials Database"}, "ground_state": {"method": "r²SCAN", "program": "dft", "energy_above_hull_meV_per_atom": 12, "magnetic_order": "none"}, "notes_on_the_results": {"notes": ["The longitudinal e is largest in size along c, at +1.86 C/m². Of that, +0.26 comes from the electrons with the atoms held, and +1.60 from the atoms' shifts, to which the vibration at 201 cm⁻¹ (74% Ca and 18% O, by kinetic energy) gives +1.34.", "A plate's most nearly longitudinal thickness vibration has a coupling k² of up to 7.9%, with the plate's normal along c. Along it, the static permittivity with the cell held is 22.5, and the stiffness against stretching is 202 GPa. A shear thickness vibration's k² is up to 9.5%, with the normal along (x, y, z) = (0.00, −0.97, 0.24). Its motion is along (x, y, z) = (0.00, 0.22, 0.98), with an e of 1.24 C/m² in size and a stiffness at zero field of 75.7 GPa. The static permittivity along that normal is 21.8.", "In a film that its substrate holds in the plane, the transverse coefficient e₃₁,f, which is the charge on its faces for a stretch in the plane, is up to 1.05 C/m² in size, with the film's normal along (x, y, z) = (0.00, 0.61, 0.79). With that normal, e₃₁,f is −1.05 C/m² for a stretch along (x, y, z) = (1.00, 0.00, 0.00), against −0.58 for one across that. Of the −1.05, −0.04 comes from the electrons with the atoms held, and −1.01 from the atoms' shifts, to which the vibration at 250 cm⁻¹ (50% O, 32% Ca and 17% Zr, by kinetic energy) gives −0.51. The harvesting figure e₃₁,f²/ε is up to 5.2 GPa, with the normal along (x, y, z) = (0.00, 0.63, 0.78), where the film's relative permittivity is 24.1.", "In size, the largest longitudinal d is 11.9 pC/N, along c. The largest voltage coefficient g of a plate with electrodes on its faces, which is d over the free crystal's permittivity, both along its normal, is 53.9 mV m/N, along c. The largest shear coefficient of any cut is 16.7 pC/N in size, with the field along a, and the shear in a plane that contains the field. The hydrostatic coefficient, which is the polarisation that an equal pressure on all sides gives, is 6.3 pC/N in size. For a field along the polar axis, in whichever sense gives the larger result, the least of the three principal strain coefficients is −2.8 pC/N.", "The remaining notes are on the crystal's structure and ground state.", "The crystal lies 12 meV per atom above another structure of this formula, a measured one (COD 1532747) in space group Pnma."]}, "run_times": {"this_property": ["r²SCAN DFPT Γ-point phonons, permittivity and Born charges with their ground state (10 atoms, 4×4×4 k-mesh, further k-points of its own for the field's response): 15 s on 16 vCPUs (AMD EPYC).", "r²SCAN single point with Berry-phase polarisation, 5 runs (10 atoms, 5×5×5 k-mesh): 13 to 22 s each on 4 vCPUs (AMD EPYC), summing to 96 s.", "Together these used 10 vCPU-minutes."]}}